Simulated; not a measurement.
{"formula": "K2CaThSe4", "space_group": "P2/m", "property": "lattice thermal conductivity", "of": {"temperature_K": 300}, "method": {"name": "the phonons' Boltzmann equation with three-phonon, four-phonon and isotope scattering, and wave-like tunnelling between branches, on forces from r²SCAN+rVV10", "program": "The DFT code, phono3py 4.13 and FourPhonon 1.3, with our own scripts for the force constants", "known_error": "In our test of r²SCAN near 300 K on 44 crystals that are bonded in three dimensions, it lay typically 13% above single crystals' measured values and 50% above polycrystals', and one in ten was off by a factor of 2."}, "notes": ["The crystal is taken as perfectly ordered, and any mixing of its elements on one kind of site, as in a solid solution, would usually lower the conductivity, and greatly if their masses differ widely.", "The conductivity is a mean over directions, for the perfect lattice as it is at 0 K, whether or not that survives to this temperature.", "The force constants were fitted to the forces in 178 randomly displaced supercells, with Born charges found by perturbation theory with r²SCAN.", "The strongest bonds set the cubic forces' share, which says little of a loosely held atom.", "The carriers' medians are weighted by the heat that each mode carries, and that of the free path needn't be the product of the other two. These medians follow whichever modes still carry the heat, so more scattering can raise them.", "The carriers' speed along a direction is only its part that way, and the figures that name no direction are of the mean.", "Branches are counted from the lowest at each wavevector.", "The phonons' mesh has 1,377 wavevectors, and a listed mode's share of the heat is that of all its equivalent wavevectors together. The modes nearest Γ also stand for the longer waves that the mesh misses, so their shares, and those of the lowest frequencies, depend on the mesh.", "Tunnelling between branches is in the conductivity, and is left out of the shares of the heat and of the medians.", "An element's sites are numbered in the order in which the structure lists them.", "Wavevectors q are in the reciprocal axes of the conventional cell.", "The vibrations are calculated without spin–orbit coupling, which can shift them with such heavy atoms.", "The remaining notes are on the crystal's structure and ground state.", "The gap in r²SCAN+rVV10 is typically 20 to 30% too narrow, by our tests."], "values": {"conductivity_W_per_m_K": 2.7, "conductivity_by_axis_W_per_m_K": {"a": 2.4, "b": 3.9, "c": 1.8}, "principal_conductivities_W_per_m_K": [1.7, 2.4, 3.9], "isotopically_pure_conductivity_W_per_m_K": 2.7, "conductivity_in_100_nm_grains_W_per_m_K": 2.0, "conductivity_by_axis_within_one_100_nm_grain_W_per_m_K": {"a": 1.8, "b": 3.0, "c": 1.3}, "frequency_below_which_heat_is_carried_in_100_nm_grains_cm-1": {"50%": 60, "90%": 122}, "percent_of_heat_by_the_lowest_three_branches_in_100_nm_grains": 60, "lattice_thermal_diffusivity_mm2_per_s": 2.0, "isochoric_heat_capacity_MJ_per_m3_K": 1.32, "heat_carriers": {"median_free_path_nm": 19, "median_speed_km_per_s": 1.7, "median_lifetime_ps": 12, "percent_of_heat_capacity_that_carries_half_the_heat": 3.2}, "heat_carriers_along_the_best_direction": {"median_speed_km_per_s": 1.4, "median_lifetime_ps": 11, "percent_of_heat_capacity_that_carries_half_the_heat": 2.4}, "heat_carriers_along_the_worst_direction": {"median_speed_km_per_s": 1.0, "median_lifetime_ps": 11, "percent_of_heat_capacity_that_carries_half_the_heat": 1.3}, "frequency_below_which_heat_is_carried_cm-1": {"50%": 52, "90%": 114}, "percent_of_heat_by_frequency_cm-1": {"0 to 20": 17, "20 to 40": 20, "40 to 60": 22, "60 to 80": 19, "80 to 100": 8, "100 to 120": 7, "120 to 140": 4, "over 140": 5}, "percent_of_heat_by_branch": {"1": 23, "2": 19, "3": 26, "4": 8, "5": 5, "6": 2, "7 to 24": 16}, "modes_that_carry_the_most_heat": [{"branch": 1, "at": "q = (0, 1/17, 1/9)", "equivalent_wavevectors": 4, "frequency_cm-1": 14, "speed_km_per_s": 2.1, "lifetime_ps": 170, "percent_of_heat": 2.2}, {"branch": 3, "at": "q = (1/9, 0, 0)", "equivalent_wavevectors": 2, "frequency_cm-1": 19, "speed_km_per_s": 3.7, "lifetime_ps": 74, "percent_of_heat": 1.9}, {"branch": 3, "at": "q = (0, 1/17, 0)", "equivalent_wavevectors": 2, "frequency_cm-1": 19, "speed_km_per_s": 4.1, "lifetime_ps": 59, "percent_of_heat": 1.6}, {"branch": 2, "at": "q = (1/9, 0, −1/9)", "equivalent_wavevectors": 2, "frequency_cm-1": 12, "speed_km_per_s": 2.0, "lifetime_ps": 210, "percent_of_heat": 1.5}, {"branch": 3, "at": "q = (0, 0, 1/9)", "equivalent_wavevectors": 2, "frequency_cm-1": 17, "speed_km_per_s": 3.4, "lifetime_ps": 55, "percent_of_heat": 1.1}, {"branch": 1, "at": "q = (1/9, 0, −1/9)", "equivalent_wavevectors": 2, "frequency_cm-1": 12, "speed_km_per_s": 1.9, "lifetime_ps": 150, "percent_of_heat": 1.1}, {"branch": 1, "at": "q = (1/9, 1/17, 0)", "equivalent_wavevectors": 4, "frequency_cm-1": 13, "speed_km_per_s": 1.9, "lifetime_ps": 86, "percent_of_heat": 1.0}, {"branch": 3, "at": "q = (1/9, 1/17, −1/9)", "equivalent_wavevectors": 4, "frequency_cm-1": 28, "speed_km_per_s": 3.7, "lifetime_ps": 21, "percent_of_heat": 0.8}], "heat_capacity_weighted_anharmonic_linewidth_percent_of_frequency": 1.4, "cubic_forces_at_classical_thermal_displacements_percent_of_harmonic": 20, "four_phonon_percent_of_heat_carrying_phonons_scattering": 9, "tunnelling_percent_of_conductivity": 4}, "structure": {"cell": {"a": 7.404, "b": 4.333, "c": 7.939, "beta": 108.2}, "sites": [["K", "1a", 0, 0, 0], ["K", "1e", 0.5, 0.5, 0], ["Ca", "1f", 0, 0.5, 0.5], ["Th", "1g", 0.5, 0, 0.5], ["Se", "2m", 0.2453, 0, 0.7101], ["Se", "2n", 0.2681, 0.5, 0.2871]], "relaxed_in": "r²SCAN+rVV10", "starting_structure": "a calculated one from the Alexandria database"}, "ground_state": {"method": "r²SCAN+rVV10", "program": "dft", "energy_above_hull_meV_per_atom": 8, "magnetic_order": "none"}, "notes_on_the_results": {"notes": ["The direction of the lowest principal value lies 1° from the normal to a and b.", "The conductivity would be 11% higher without four-phonon scattering, and 1% lower in the relaxation-time approximation.", "Our own correction for the longest sound waves, which phono3py's mesh samples poorly, gives 7% of the conductivity.", "The grains' walls are taken to scatter every phonon. The conductivity in grains includes 0.12 W/(m K) of tunnelling, which was calculated again with the walls' scattering added to the modes' widths. The values by axis within one grain include tunnelling.", "Tunnelling isn't calculated again for the mean values without four-phonon scattering and with one isotope of each element, but is held at 0.12 W/(m K).", "By the fitted force constants, the lowest optical mode at Γ is 65 cm⁻¹, with 55% of its kinetic energy on Se (43% on Se1 and 13% on Se2), 20% on Th and 15% on K (12% on K2); and the lowest mode of the waves that double the cell, at q = (0, 0, 1/2), is 36 cm⁻¹, moving the atoms mostly along b, with 53% of its kinetic energy on Th and 42% on Se (25% on Se2 and 16% on Se1). Under 40 cm⁻¹ the fit can be off by tens of cm⁻¹, and can hide a weak instability. A mode can be low because its atoms are heavy, so these shares needn't show which atom is held most loosely.", "A separate calculation of its harmonic spectrum, by frozen waves, found no imaginary mode at its own wavevectors."]}, "run_times": {"this_property": ["Drawing of randomly displaced supercells: 2 s on 4 vCPUs (AMD EPYC).", "r²SCAN+rVV10 single point, 138 runs: from 5 s (32 atoms, 2×2×2 k-mesh) to 58 s (40 atoms, 12 k-points) on 16 vCPUs, summing to 39 min.", "r²SCAN+rVV10 single point, 44 runs: from 14 s to 39 s (both of those: 24 atoms, 2×2×2 k-mesh) on 4 vCPUs (Intel Xeon), summing to 18 min.", "r²SCAN DFPT permittivity and Born charges with their ground state (8 atoms, 60 k-points, further k-points of its own for the field's response): 26 s on 16 vCPUs (Intel Xeon).", "phono3py and FourPhonon, phonon Boltzmann transport with three-phonon scattering and randomly sampled four-phonon processes, after a fit of force constants to given forces (8 atoms, 1,377 three-phonon q-points): 5.3 min on 16 vCPUs (AMD EPYC).", "Together these used 13 vCPU-hours."]}}